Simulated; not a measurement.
{"formula": "Ca7Mg2N6", "space_group": "C2/m", "property": "orbital make-up of the electronic states", "method": {"name": "r²SCAN, with Löwdin's projections of the states", "program": "our DFT code", "known_error": "In our tests on 61 crystals, our DFT code and VASP agreed within 0.05 eV on a centre and 1 point on a share nine times in ten, but another choice of orbitals often changes a share by 10 to 60% of itself, and typically moves a centre by 0.1 eV, or by 0.3 for an early metal's d and 0.7 for a metal's p."}, "notes": ["Our DFT code projects the states on free atoms' orbitals, made orthogonal by Löwdin's method, and our own script averages over energy, so counts and shares are approximate.", "A shell's centre is the mean energy of the middle 80% of its filled states, over all its element's atoms, and its marks are the means around their 10% and 90% points. Its count includes its share of the bonds, so a formally empty shell has one too.", "What a shell has below the lowest energy that is counted, as in the 2s bands of N, O and F, is left out, so its count can be short.", "Energies are from the valence-band top, and states are counted down to −12 eV. A shell may have gaps between its marks, so its centre is a mean and needn't be a level. Weight in a distant band can pull a mark far out, and the centre too.", "The shares of the highest filled and the lowest empty state are means over any states that are degenerate with them. Those within 0.3 eV can differ, since a flatter band nearby can outweigh that state.", "The empty d shell of Ca is projected on for the shares, and not for the counts.", "The d shell of Ca is wide enough to take in part of the neighbours' states, so its weight in the filled states can be too high.", "The remaining notes are on the crystal's structure and ground state.", "The gap in r²SCAN is typically 20 to 30% too narrow, by our tests."], "caution": "Some of these results are doubtful; see the notes after them.", "structure": {"cell": {"a": 6.076, "b": 12.546, "c": 6.393, "beta": 94.23}, "sites": [["Ca", "2a", 0, 0, 0], ["Ca", "4h", 0, 0.123, 0.5], ["Ca", "8j", 0.1515, 0.328, 0.8261], ["Mg", "4i", 0.3786, 0, 0.6721], ["N", "4i", 0.2568, 0, 0.3416], ["N", "8j", 0.2412, 0.3554, 0.1966]], "relaxed_in": "r²SCAN", "starting_structure": "a calculated one from the Alexandria database"}, "values": {"filled_shells": {"N 2p": {"electrons_per_atom": 4.9, "centre_eV": -0.87, "lower_mark_eV": -2.1, "upper_mark_eV": -0.2}}, "shares_within_0.3_eV_of_the_valence_band_top_percent": {"N 2p": 84, "Ca 3d": 11, "the rest": 4}, "shares_within_0.3_eV_of_the_conduction_band_bottom_percent": {"Ca 3d": 23, "N 2p": 10, "the rest": 67}, "shares_of_the_highest_filled_state_percent": {"N 2p": 90, "Ca 3d": 5, "the rest": 4}, "shares_of_the_lowest_empty_state_percent": {"Ca 3d": 20, "N 2p": 4, "the rest": 76}}, "ground_state": {"method": "r²SCAN", "program": "our DFT code", "energy_above_hull_meV_per_atom": 81, "magnetic_order": "none"}, "notes_on_the_results": {"notes": ["The rest of the states lies in shells that aren't named, such as most elements' outer s, or in no orbital, as between the atoms. At the conduction-band bottom it is so large that the named shells are a poor description. Most metals' empty p shells aren't projected on, so their neighbours' counts and shares take in part of that weight."]}, "run_times": {"this_property": ["Our DFT code, r²SCAN single point with density of states, 2 runs (15 atoms, 100 k-points, 900-point k-mesh for the density of states): 27 to 31 s each on 16 vCPUs (AMD EPYC).", "Of these, the runs added for the analysis of the shells (methods run: r²SCAN) used 7.2 vCPU-minutes.", "Of these, the runs added for the analysis of the band edges (methods run: r²SCAN) used 8.3 vCPU-minutes.", "A calculation may also rest on runs that weren't added for it."]}}